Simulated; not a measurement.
{"material": "amorphous GaNbO₄ on 4H-SiC", "family": "amorphous insulators on GaN and silicon carbide", "design": {"channel": "4H-SiC", "host": "Nb", "guest": "Ga", "share": 0.5, "nitrogen": 0}, "what": "one cell of amorphous GaNbO₄", "formula": "Ga18Nb18O72", "method": "Quenched from the melt with the learned potential PET-MAD, which also gave the vibrations, and relaxed with its cell in r²SCAN (our DFT code). The gap with vibrations is from one snapshot, so its difference from the gap at rest is noisy. A gap is at Γ. It passes over one filled level for every 20 anions, and up to as many empty ones that are spread over fewer than ten atoms. The number of empty levels that are passed over is 0 in r²SCAN, 0 in HSE06, and in dielectric-dependent PBE0 0 at rest and 2 in the snapshot. So those four gaps may not all end on the same level. With no empty level passed over in each, and the same filled ones, the gaps would be 3.86, 4.93, 6.00 and 5.44 eV. Our DFT code is version 0.2.0, and VASP is version 6.6.1, in our patched build r10. PET-MAD gives forces in two ways, as the gradient of its energy and by a quicker direct prediction, which needn't agree with it. This cell was quenched with the gradient, and the glasses in the method's own check against measurements with the direct forces. The optical permittivity is from r²SCAN in VASP.", "check_against_measurements": {"summary": "Barriers for holes were compared with 18 photoemission values from three groups, mostly of simple oxides on GaN. A change of insulator within one group's values was 0.63 eV off, against 1.03 eV for predicting no change, but among the metal oxides alone it was hardly better than predicting no change. Barriers for electrons failed the same check (1.6 eV off, no better than no change), and oxynitrides, the interface's own dipole and the other properties are unchecked.", "properties": {"barrier for holes": {"bar": "missed, with an error in a change of 0.63 eV, where 0.5 was allowed and predicting no change gives 1.03", "least_change_taken_as_resolved": "0.65 eV"}}, "failed": {"barrier for electrons": "an error in a change of 1.63 eV, against a bar of 0.50 and 1.60 for predicting no change"}}, "known_limit": "Against 12 measured cases on GaN and SiC, ten of this method's conduction edges were within about 0.8 eV, as often high as low. MgO's was about 3 eV too low, and that of an oxide of Al and Ti 1.5 eV too high. So a change in the barrier for electrons between insulators was no better than predicting none.", "caveats": ["By our own rule, a cell is partly crystallised if its cations' strongest Bragg peak is over half a perfect crystal's. Glassy ones have 0.15 to 0.4 of it, and some lie between.", "The hybrid's gaps of these glasses can miss those of real films by about 2 eV either way. Silica's is 9.9 eV against a measured 8.9 (Afanas'ev and Stesmans, 2000), and MgO's barriers on GaN are 2.3 eV for holes and 0.1 for electrons, against a measured 1.2 and 2.8 (Supardan and colleagues, 2019)."], "quench_ps": 13.8, "partly_crystallised": false, "density_g_cm3": 4.134, "optical_permittivity_zz": 3.548, "gap_ev": {"r2scan": 3.857, "hse06": 4.935, "dielectric_dependent_pbe0": 6.003, "dielectric_dependent_pbe0_with_vibrations": 5.803}, "cations": {"Ga": {"anions_around": 4.167, "median_bond_angstrom": 1.856}, "Nb": {"anions_around": 5.333, "median_bond_angstrom": 1.919}}, "largest_force_left_ev_angstrom": 0.05, "structure_from_learned_potential": {"lattice_angstrom": [[11.839, 0.0, 0.0], [0.0, 11.839, 0.0], [0.0, 0.0, 11.839]], "sites_fractional": [["O", 0.3663, 0.1684, 0.3555], ["Ga", 0.4068, 0.8475, 0.3274], ["O", 0.4524, 0.6883, 0.0514], ["O", 0.5652, 0.0753, 0.5063], ["Nb", 0.2794, 0.0863, 0.2323], ["Ga", 0.3308, 0.2661, 0.0113], ["O", 0.565, 0.5456, 0.8985], ["O", 0.7408, 0.7249, 0.2582], ["Ga", 0.9994, 0.439, 0.1862], ["O", 0.1732, 0.5437, 0.744], ["O", 0.9425, 0.7102, 0.621], ["O", 0.147, 0.6765, 0.1648], ["Nb", 0.7138, 0.0802, 0.055], ["O", 0.1867, 0.0592, 0.8107], ["O", 0.776, 0.1991, 0.3928], ["O", 0.7335, 0.3896, 0.3386], ["Ga", 0.7136, 0.0675, 0.4466], ["Ga", 0.1806, 0.1469, 0.6815], ["O", 0.4551, 0.3641, 0.0232], ["O", 0.3826, 0.7219, 0.7732], ["O", 0.0293, 0.1282, 0.6327], ["O", 0.9289, 0.7456, 0.1159], ["O", 0.9646, 0.6894, 0.3865], ["O", 0.8733, 0.5338, 0.2204], ["O", 0.5695, 0.6479, 0.6439], ["Ga", 0.1529, 0.9155, 0.7289], ["Nb", 0.2439, 0.5826, 0.2384], ["O", 0.8299, 0.1138, 0.1678], ["O", 0.3329, 0.7066, 0.3129], ["O", 0.6948, 0.9393, 0.3635], ["O", 0.3446, 0.9481, 0.4396], ["O", 0.1291, 0.8283, 0.4533], ["O", 0.8263, 0.0311, 0.5438], ["Nb", 0.5265, 0.8386, 0.0765], ["Nb", 0.442, 0.5439, 0.9931], ["Nb", 0.8095, 0.258, 0.2281], ["O", 0.2173, 0.3216, 0.4459], ["O", 0.1602, 0.7586, 0.6771], ["O", 0.734, 0.7406, 0.5015], ["O", 0.1195, 0.4772, 0.2855], ["Nb", 0.4267, 0.0287, 0.5548], ["O", 0.802, 0.3524, 0.1007], ["Ga", 0.6074, 0.4738, 0.308], ["O", 0.2218, 0.3419, 0.9338], ["O", 0.3646, 0.1538, 0.6357], ["O", 0.2931, 0.2257, 0.155], ["O", 0.9607, 0.378, 0.4772], ["O", 0.6426, 0.2118, 0.1623], ["Nb", 0.4506, 0.7431, 0.6362], ["Ga", 0.0397, 0.6488, 0.0492], ["O", 0.4557, 0.9134, 0.6543], ["Nb", 0.2876, 0.9998, 0.9415], ["Nb", 0.809, 0.3497, 0.4901], ["Ga", 0.5521, 0.3309, 0.1387], ["O", 0.1829, 0.2993, 0.6979], ["O", 0.534, 0.8107, 0.236], ["Nb", 0.6561, 0.7889, 0.3746], ["Nb", 0.8689, 0.7887, 0.7455], ["O", 0.3287, 0.5175, 0.1318], ["Ga", 0.4528, 0.2824, 0.6645], ["O", 0.5829, 0.232, 0.725], ["O", 0.3925, 0.388, 0.7555], ["Nb", 0.2208, 0.6859, 0.8102], ["Nb", 0.2421, 0.4072, 0.7938], ["O", 0.334, 0.4931, 0.3676], ["O", 0.1595, 0.0556, 0.3306], ["O", 0.783, 0.2671, 0.6209], ["Nb", 0.0569, 0.7015, 0.5119], ["Ga", 0.8147, 0.8005, 0.0206], ["O", 0.8008, 0.959, 0.0106], ["O", 0.1276, 0.5635, 0.5038], ["Ga", 0.1842, 0.9671, 0.4536], ["O", 0.4935, 0.3621, 0.2842], ["O", 0.7503, 0.484, 0.5459], ["O", 0.9594, 0.3037, 0.2499], ["Nb", 0.7233, 0.2534, 0.7862], ["Ga", 0.8887, 0.6837, 0.2553], ["O", 0.5682, 0.5975, 0.3858], ["Ga", 0.716, 0.5527, 0.8611], ["Ga", 0.1042, 0.4249, 0.4371], ["Ga", 0.7699, 0.5035, 0.1044], ["O", 0.2168, 0.0245, 0.0767], ["O", 0.9949, 0.9154, 0.7204], ["O", 0.7894, 0.597, 0.9873], ["O", 0.7676, 0.6479, 0.7449], ["Ga", 0.4181, 0.6168, 0.4169], ["O", 0.6165, 0.4838, 0.1478], ["O", 0.4132, 0.9055, 0.9799], ["Nb", 0.9035, 0.0486, 0.6752], ["O", 0.5033, 0.7976, 0.4522], ["O", 0.211, 0.0045, 0.6025], ["O", 0.3198, 0.5554, 0.8983], ["O", 0.6899, 0.1792, 0.9304], ["Ga", 0.715, 0.6217, 0.5973], ["O", 0.7447, 0.4024, 0.8208], ["O", 0.3728, 0.961, 0.2221], ["O", 0.2303, 0.8613, 0.8553], ["O", 0.6579, 0.7866, 0.016], ["O", 0.7809, 0.9091, 0.7255], ["O", 0.3524, 0.6601, 0.55], ["O", 0.3665, 0.1367, 0.9328], ["Nb", 0.3681, 0.3253, 0.3952], ["O", 0.846, 0.1414, 0.7878], ["O", 0.9012, 0.7736, 0.8939], ["O", 0.1167, 0.6864, 0.9226], ["O", 0.5894, 0.9933, 0.0901], ["O", 0.4589, 0.3381, 0.5198], ["O", 0.0301, 0.4966, 0.0505]]}, "structure_after_r2scan": {"lattice_angstrom": [[11.958, 0.01, -0.047], [0.01, 11.621, 0.099], [-0.047, 0.099, 11.791]], "sites_fractional": [["O", 0.3693, 0.1523, 0.3646], ["Ga", 0.4078, 0.8401, 0.3274], ["O", 0.4444, 0.6905, 0.0532], ["O", 0.5658, 0.0799, 0.4972], ["Nb", 0.283, 0.0785, 0.225], ["Ga", 0.3328, 0.2711, 0.011], ["O", 0.5648, 0.5509, 0.9031], ["O", 0.7397, 0.7177, 0.2571], ["Ga", 0.9979, 0.4402, 0.1833], ["O", 0.168, 0.5505, 0.7466], ["O", 0.9443, 0.7057, 0.6276], ["O", 0.147, 0.6827, 0.1688], ["Nb", 0.7163, 0.0753, 0.0562], ["O", 0.1867, 0.066, 0.801], ["O", 0.7845, 0.1966, 0.3936], ["O", 0.7336, 0.3896, 0.3433], ["Ga", 0.7135, 0.0661, 0.4454], ["Ga", 0.1711, 0.1539, 0.6689], ["O", 0.4583, 0.3658, 0.0243], ["O", 0.3851, 0.7288, 0.7689], ["O", 0.019, 0.136, 0.6317], ["O", 0.9275, 0.7493, 0.1237], ["O", 0.9612, 0.6833, 0.3977], ["O", 0.8761, 0.5332, 0.2275], ["O", 0.5767, 0.6566, 0.648], ["Ga", 0.1539, 0.9203, 0.7196], ["Nb", 0.2419, 0.5796, 0.2353], ["O", 0.8339, 0.11, 0.1653], ["O", 0.334, 0.699, 0.3138], ["O", 0.6979, 0.9406, 0.3555], ["O", 0.3379, 0.9387, 0.433], ["O", 0.1264, 0.8222, 0.4496], ["O", 0.8187, 0.0241, 0.5492], ["Nb", 0.5209, 0.8441, 0.0778], ["Nb", 0.4399, 0.5465, 0.9933], ["Nb", 0.8117, 0.254, 0.2293], ["O", 0.2178, 0.3092, 0.4434], ["O", 0.1604, 0.7616, 0.6729], ["O", 0.7354, 0.7416, 0.4993], ["O", 0.1194, 0.4728, 0.2838], ["Nb", 0.4243, 0.0366, 0.5361], ["O", 0.7993, 0.358, 0.1041], ["Ga", 0.6042, 0.4687, 0.3143], ["O", 0.2215, 0.3448, 0.933], ["O", 0.3653, 0.1559, 0.6261], ["O", 0.3078, 0.2252, 0.1585], ["O", 0.9634, 0.3731, 0.476], ["O", 0.6478, 0.21, 0.1665], ["Nb", 0.4548, 0.7475, 0.6316], ["Ga", 0.04, 0.6613, 0.0506], ["O", 0.4503, 0.921, 0.6415], ["Nb", 0.2876, 0.0074, 0.9328], ["Nb", 0.8127, 0.351, 0.4923], ["Ga", 0.5549, 0.329, 0.1407], ["O", 0.1786, 0.3071, 0.6905], ["O", 0.5346, 0.8037, 0.2375], ["Nb", 0.6564, 0.7886, 0.3716], ["Nb", 0.8805, 0.7875, 0.7549], ["O", 0.3216, 0.5141, 0.1253], ["Ga", 0.4511, 0.2833, 0.6651], ["O", 0.5818, 0.2377, 0.7279], ["O", 0.3876, 0.3917, 0.7503], ["Nb", 0.227, 0.6917, 0.8124], ["Nb", 0.239, 0.4115, 0.7904], ["O", 0.3313, 0.4834, 0.3633], ["O", 0.1601, 0.0512, 0.3164], ["O", 0.7826, 0.2634, 0.6231], ["Nb", 0.0594, 0.6956, 0.5194], ["Ga", 0.8058, 0.7837, 0.0234], ["O", 0.794, 0.9485, 0.012], ["O", 0.1309, 0.5556, 0.5052], ["Ga", 0.1815, 0.9627, 0.4439], ["O", 0.4945, 0.3528, 0.2866], ["O", 0.7594, 0.4873, 0.5507], ["O", 0.9606, 0.3001, 0.245], ["Nb", 0.7222, 0.2554, 0.7884], ["Ga", 0.8897, 0.6853, 0.264], ["O", 0.564, 0.592, 0.3923], ["Ga", 0.714, 0.5565, 0.868], ["Ga", 0.1067, 0.417, 0.4357], ["Ga", 0.7654, 0.5099, 0.1183], ["O", 0.2201, 0.0311, 0.071], ["O", 0.9967, 0.9192, 0.7228], ["O", 0.7793, 0.6083, 0.9988], ["O", 0.7724, 0.6492, 0.7527], ["Ga", 0.4149, 0.6037, 0.4196], ["O", 0.6131, 0.4857, 0.154], ["O", 0.4115, 0.9123, 0.9751], ["Nb", 0.8983, 0.0513, 0.6781], ["O", 0.5081, 0.802, 0.4532], ["O", 0.2016, 0.0128, 0.5897], ["O", 0.3218, 0.5577, 0.8918], ["O", 0.6886, 0.1784, 0.9325], ["Ga", 0.7213, 0.6261, 0.6037], ["O", 0.7455, 0.4053, 0.8279], ["O", 0.3763, 0.9514, 0.212], ["O", 0.2344, 0.8671, 0.8473], ["O", 0.6463, 0.7893, 0.014], ["O", 0.7858, 0.9049, 0.738], ["O", 0.3588, 0.6542, 0.5518], ["O", 0.367, 0.1451, 0.9248], ["Nb", 0.3685, 0.3154, 0.3947], ["O", 0.8435, 0.1402, 0.7947], ["O", 0.9097, 0.7647, 0.9052], ["O", 0.1291, 0.6944, 0.929], ["O", 0.5878, 0.9958, 0.0958], ["O", 0.4578, 0.3409, 0.518], ["O", 0.0276, 0.5059, 0.0494]]}, "run_times": ["r²SCAN and HSE06 on the channel's crystal in our DFT code (8 atoms): 8 s on 16 vCPUs (Intel Xeon).", "melt and quench of the insulator on the channel with PET-MAD, 10 runs (282 atoms): 918 to 2,003 s each on 16 vCPUs (AMD EPYC, Intel Xeon).", "r²SCAN relaxation of the stack in our DFT code, 10 runs (378 atoms): 233 to 570 s each on 16 vCPUs (AMD EPYC, Intel Xeon).", "melt, quench and vibrations of the glass with PET-MAD, on its energy's gradient, 6 runs (108 atoms): 2,719 to 3,807 s each on 4 vCPUs (AMD EPYC).", "r²SCAN relaxation of the glass in our DFT code, 6 runs (108 atoms): 128 to 1,104 s each on 16 vCPUs (AMD EPYC, Intel Xeon).", "levels of the glass in our DFT code, once with HSE06 and twice with dielectric-dependent PBE0, 6 runs (108 atoms): 348 to 615 s each on 16 vCPUs (AMD EPYC, Intel Xeon)."]}